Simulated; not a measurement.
{"formula": "RbK2BiBr6", "space_group": "R3", "property": "refractive index and optical absorption", "method": {"name": "r²SCAN+rVV10 by independent particles, moved to HSE06's gap, without excitons, local fields, phonons or spin–orbit coupling", "program": "dft", "known_error": "In our tests on 54 crystals with direct gaps over 1.2 eV, it missed the refractive index measured below the gap by 3% on average, while Abbe numbers were about a quarter too high, and absorption near the edge was often only half the measured."}, "notes": ["The onsets share the error of HSE06's gap. In our tests on 56 compounds of Tl, Pb or Bi, HSE06 without spin–orbit coupling missed the measured gap by 0.5 eV on average, and was usually too wide.", "Coordinates of k are in the reciprocal axes of the conventional cell.", "The remaining notes are on the crystal's structure and ground state.", "Without spin–orbit coupling, the gap in r²SCAN+rVV10 of a compound of Pb, Bi or Po can be far wider than the real one, as it is in PbTe and Bi₂Te₃.", "With spin–orbit coupling a gap in r²SCAN+rVV10 is usually too narrow, so it needn't be nearer the real one than the gap without."], "caution": "Some of these results are doubtful; see the notes after them.", "values": {"refractive_index_at_long_wavelengths": 1.82, "electronic_permittivity": 3.31, "refractive_index_at_589_nm": 1.88, "refractive_index_at_589_nm_by_polarisation": {"across c": 1.89, "along c": 1.88}, "birefringence_at_long_wavelengths": 0.004, "birefringence_at_589_nm": 0.004, "abbe_number": 17, "onset_of_direct_absorption_at_1_per_μm_eV": 4.58, "onset_above_band_gap_eV": 0.02, "onset_of_direct_absorption_at_10_per_μm_eV": 4.61, "direct_absorption_at_589_nm_per_μm": 0, "efficiency_of_an_ideal_solar_cell_0.5_μm_thick_by_direct_absorption_percent": 0.0}, "structure": {"cell": {"a": 8.125, "c": 20.581}, "sites": [["Rb", "3a", 0, 0, 0], ["K", "3a", 0, 0, 0.2054], ["K", "3a", 0, 0, 0.7219], ["Bi", "3a", 0, 0, 0.5142], ["Br", "9b", 0.052, 0.3478, 0.1065], ["Br", "9b", 0.0616, 0.6725, 0.2676]], "relaxed_in": "r²SCAN+rVV10", "starting_structure": "a calculated one from the Alexandria database"}, "ground_state": {"method": "r²SCAN+rVV10", "program": "dft", "energy_above_hull_meV_per_atom": 45, "magnetic_order": "none"}, "notes_on_the_results": {"notes": ["Every transition is moved up by 0.47 eV, which makes the least direct gap 4.58 eV, as in HSE06. The band gap in HSE06 is 4.56 eV, and without phonons nothing is absorbed between the two.", "The transition across r²SCAN+rVV10's least direct gap, at the zone-boundary point k = (0.5, 0, 0.5), is allowed: its Kane energy 2|p|²/m is 1.56 eV, as a mean over polarisations (2.2 across c and 0.38 along c).", "Up to 12 eV, the mean ε₂, smoothed by 0.1 eV, has peaks of 7.5 at 4.8 eV, 9.5 at 5.8 eV, 3.4 at 8.9 eV and 2.8 at 10.6 eV.", "Spin–orbit coupling, which is left out, narrows the least direct gap by 1.14 eV, and may move the onsets by as much."]}, "run_times": {"this_property": ["HSE06 single point with band energies (10 atoms, 16 k-points, bands at 5 k-points): 29 s on 16 vCPUs (Intel Xeon).", "r²SCAN+rVV10 single point with independent-particle optics (10 atoms, 50 k-points, 108 bands, k·p interpolation between the k-points): 47 s on 4 vCPUs (Intel Xeon).", "r²SCAN+rVV10 single point with independent-particle optics (10 atoms, 50 k-points, 1 k-point for the optics, 31 empty bands): 44 s on 4 vCPUs (Intel Xeon).", "Together these used 14 vCPU-minutes."]}}